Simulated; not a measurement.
{"formula": "BaAgIrF6", "space_group": "P312", "property": "spin–orbit splittings at the band edges", "method": {"name": "r²SCAN with spin–orbit coupling", "program": "dft", "known_error": "In our tests on 11 semiconductors with no atom heavier than tellurium, r²SCAN's split-off energies were typically 5% under the measured ones (in Carrier and Wei, arXiv:cond-mat/0403409), while its gaps are usually too narrow, and its spin splittings have had only one test against measurement (Sakano et al., arXiv:1205.3005)."}, "notes": ["The bands, and so the gap, were made self-consistent with spin–orbit coupling, with no atom moved.", "The remaining notes are on the crystal's structure and ground state.", "r²SCAN puts Cu's and Ag's filled d levels too high, so such a compound's gap is typically 1 to 2 eV too narrow, and can close.", "With spin–orbit coupling a gap in r²SCAN is usually too narrow, so it needn't be nearer the real one than the gap without."], "values": {"r²SCAN_gap_without_the_coupling_eV": 2.34, "r²SCAN_gap_with_the_coupling_eV": 1.94, "valence_top_at": "H", "conduction_bottom_at": "Γ", "valence_spin_splitting_meV": 56, "conduction_spin_splitting_meV": 0, "conduction_spin_splitting_coefficient_α_eV_Å": "under 0.05"}, "structure": {"cell": {"a": 5.931, "c": 5.243}, "sites": [["Ag", "1a", 0, 0, 0], ["Ba", "1d", "1/3", "2/3", 0.5], ["Ir", "1e", "2/3", "1/3", 0], ["F", "6l", 0.3855, 0.0511, 0.785]], "relaxed_in": "r²SCAN", "starting_structure": "a calculated one from the Alexandria database"}, "ground_state": {"method": "r²SCAN", "program": "dft", "energy_above_hull_meV_per_atom": 99, "magnetic_order": "none"}, "notes_on_the_results": {"notes": ["Without the coupling, neither edge is a threefold level that lies clear of the other bands, so no split-off energy is given.", "Spins at the valence edge: the band's two branches lie 56 meV apart, with their spins along [0 0 1]. The edge is a valley away from the k-points at which time reversal makes them meet, so it has no linear coefficient. Of such points the band comes nearest to the edge at L, 32 meV lower, near which its branches part by 2αk, with α of 0.14 eV Å roughly along [0 2 1], 0.09 along [2 1 0], and next to nothing at right angles to both.", "Spins at the conduction edge: the band's two branches lie within 1 meV of each other. Near Γ they have no splitting that is linear in k, or one with a coefficient under 0.05 eV Å."]}, "run_times": {"this_property": ["r²SCAN+SOC single point with band energies (9 atoms, 80 k-points, with a search for the band edges over many further k-points): 17 s on 16 vCPUs (AMD EPYC)."]}}